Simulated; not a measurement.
{"formula": "Bi3(TeO6)(BO3)", "space_group": "P6_3", "property": "relaxed structure and ground state", "method": {"name": "rev-vdW-DF2", "program": "VASP 6.6.1", "in_general": "The crystal is relaxed with density functional theory in VASP, a plane-wave PAW code, using rev-vdW-DF2, a nonlocal van der Waals functional, with spin. DFT starts from a learned potential's guess (PET-MAD or PET-OMat) where that lies near the starting structure, and from the starting structure too where the guess goes far. A few collinear magnetic orders are tried wherever a moment survives, and the relaxation keeps the starting symmetry unless such an order lowers it. All this is at 0 K, for perfectly ordered crystals, without zero-point energy, spin–orbit coupling or a Hubbard U. VASP gives the energies, forces and stresses, and our own optimiser moves the atoms and the cell, with the stress corrected for the finite cutoff.", "caveats": ["Spin–orbit coupling, which is left out, may narrow this gap. In our tests on 266 insulators with bismuth, pooled over methods from PBE and r²SCAN to hybrids and G₀W₀, it took 0.45 eV off the gap in the median, and up to 1.7."]}, "structure": {"cell": {"a": 8.862, "c": 5.807}, "sites": [["Bi", "6c", 0.0531, 0.3478, 0], ["B", "2a", 0, 0, 0.1871], ["Te", "2b", "1/3", "2/3", 0.5313], ["O", "6c", 0.0757, 0.1793, 0.6801], ["O", "6c", 0.1253, 0.5872, 0.727], ["O", "6c", 0.2135, 0.7532, 0.3385]], "relaxed_in": "rev-vdW-DF2", "starting_structure": "a measured one from the Crystallography Open Database", "before_relaxation": {"space_group": "P6_3", "cell": {"a": 8.751, "c": 5.898}, "sites": [["Bi", "6c", 0.0479, 0.3462, 0], ["B", "2a", 0, 0, 0.1819], ["Te", "2b", "1/3", "2/3", 0.5256], ["O", "6c", 0.0804, 0.1813, 0.6736], ["O", "6c", 0.126, 0.5853, 0.7111], ["O", "6c", 0.2135, 0.7536, 0.339]]}}, "values": {"volume_Å3_per_atom": 14.11, "density_g_per_cm3": 7.65, "formation_energy_eV_per_atom": -1.557, "band_gap_eV": 2.64, "least_direct_gap_eV": 2.83, "magnetic_order": "none"}, "measured": ["Measured at an unlisted temperature: a = 8.751 Å and c = 5.898 Å (Xia et al., Journal of the American Chemical Society, 2016; COD 4125285). The relaxed volume is 1.0% larger. In the measured cell, the relaxed fractional coordinates put every atom within 0.07 Å of its measured place."], "notes_on_the_results": {"notes": ["Relaxed Bi₃(TeO₆)(BO₃): space group P6_3, 28 atoms in the primitive cell, 14.11 Å³ per atom, 7.65 g/cm³", "Neighbours: Bi has 6 O at 2.27 to 2.47 Å. B has 3 O at 1.38 Å. Te has 6 O (3 at 1.95 and 3 at 1.97 Å) [TeO₆ octahedron, angles 83 to 98°]. O1 has 1 B at 1.38 Å and 2 Bi at 2.34 and 2.45 Å. O2 has 1 Te at 1.97 Å and 2 Bi at 2.34 and 2.46 Å. O3 has 1 Te at 1.95 Å and 2 Bi at 2.27 and 2.47 Å.", "Formation energy: −1.557 eV per atom, from rhombohedral Bi (space group R-3m), α-rhombohedral B (space group R-3m), trigonal Te (space group P3_121) and O₂ molecules.", "Magnetism: no moments survive from a start with parallel spins.", "Band gap (rev-vdW-DF2): 2.64 eV, indirect, from a point near k = (0, 0, 0.15) to a point near k = (0, 0, 0.4). At their nearest, the two edges' k-points lie 0.27 Å⁻¹ apart. The least direct gap is 2.83 eV, at a point near k = (0, 0, 0.29). Spin–orbit coupling, which is left out, may narrow this gap. In our tests on 266 insulators with bismuth, pooled over methods from PBE and r²SCAN to hybrids and G₀W₀, it took 0.45 eV off the gap in the median, and up to 1.7. Here k is in the reciprocal axes of the conventional cell."]}, "run_times": {"this_calculation": ["VASP, rev-vdW-DF2 single point, 2 runs (28 atoms): 84 s (12 k-points, spin-polarised, light settings) and 1.8 min (80 k-points) on 32 vCPUs (AMD EPYC).", "The learned potential PET-OMat, finite-difference Hessian to precondition DFT's relaxation (28 atoms): 9 s on 4 vCPUs (Intel Xeon).", "VASP, rev-vdW-DF2 relaxation (28 atoms, 12 k-points, 4 steps): 2.4 min on 32 vCPUs (AMD EPYC).", "VASP, rev-vdW-DF2 single point with band energies (28 atoms, 36 k-points, bands at 72 k-points): 4.8 min on 32 vCPUs (AMD EPYC).", "Together these used 5.6 vCPU-hours."]}}